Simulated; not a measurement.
{"formula": "PdTeSe4", "space_group": "C2/m", "property": "relaxed structure and formation energy", "method": {"name": "r²SCAN+rVV10", "program": "dft", "known_error": "On layered crystals in our tests, it missed measured formation enthalpies by 0.08 eV per atom and volumes by 1.9% on average. Its competing phases and elements may have used any of our builds. Put on one zero, their energies agreed within 0.13 meV per atom in nine of ten, but about one magnetic run in fifty ended in another state."}, "notes": ["The values with spin–orbit coupling rest on a further run, with no atom moved. All the others leave it out.", "The hull is built from a list of measured and predicted phases of these elements, in the same method. Most of those were relaxed by a learned potential and then loosely by DFT, which in a few left the potential's cell as it was.", "In our tests the cohesive energies of 22 transition metals missed by 0.4 eV per atom on average, and a compound carries its elements' errors in proportion.", "The states at the Fermi level are averaged over about 0.1 eV.", "A label such as Se1 counts that element's sites, in the structure's order.", "The formation energy is relative to fcc Pd (ferromagnetic in r²SCAN+rVV10, unlike the real metal; the moments lower that metal by about 10 meV per Pd atom), trigonal Te and trigonal Se.", "Our list of phases has no other structure of this formula, so none was compared."], "values": {"formation_energy_eV_per_atom": -0.104, "energy_above_hull_meV_per_atom": 66, "cohesive_energy_eV_per_atom": 3.06, "band_gap_eV": 0.0, "states_at_fermi_level_per_eV_per_atom": 0.2, "unenhanced_sommerfeld_coefficient_mJ_per_K2_per_mol_of_atoms": 0.48, "density_g_per_cm3": 6.29, "volume_Å3_per_atom": 24.19, "magnetic_order": "none", "formation_energy_with_spin_orbit_eV_per_atom": -0.098, "band_gap_with_spin_orbit_eV": 0.0, "states_at_fermi_level_with_spin_orbit_per_eV_per_atom": 0.21, "dimensions_of_bonding": 2, "is_polar": false, "nearest_neighbours_Å": {"Pd–Se": 2.54, "Te–Se": 2.79}, "neighbours": {"Pd": "6 Se (2 at 2.54 and 4 at 2.55 Å) [PdSe₆ octahedron, angles 84 to 96°]", "Te": "6 Se at 2.79 Å [TeSe₆ octahedron, angles 84 to 96°]", "Se1": "1 Pd at 2.54 Å and 2 Te at 2.79 Å", "Se2": "2 Pd at 2.55 Å and 1 Te at 2.79 Å"}, "shortest_distances_of_other_pairs_Å": {"Pd–Pd": 3.8}, "lowest_mixture_of_other_formulas": [{"formula": "PdTeSe", "space_group": "P3m1", "share_of_atoms": 0.5, "formation_energy_eV_per_atom": -0.34, "structure_is_from": "the Materials Project"}, {"formula": "Se", "share_of_atoms": 0.5}], "energy_above_that_mixture_meV_per_atom": 66}, "structure": {"cell": {"a": 11.929, "b": 3.797, "c": 6.528, "beta": 101.03}, "sites": [["Pd", "2a", 0, 0, 0], ["Te", "2d", 0, 0.5, 0.5], ["Se", "4i", 0.1353, 0, 0.3508], ["Se", "4i", 0.376, 0, 0.0921]], "relaxed_in": "r²SCAN+rVV10", "before_relaxation": {"source": "a calculated one from the Open Quantum Materials Database", "space_group": "P-1", "cell": {"a": 3.851, "b": 6.442, "c": 6.58, "alpha": 98.47, "beta": 90.14, "gamma": 105.03}, "sites": [["Pd", "1a", 0, 0, 0], ["Te", "1f", 0.5, 0, 0.5], ["Se", "2i", 0.1114, 0.2586, 0.3416], ["Se", "2i", 0.3984, 0.7649, 0.0994]]}}, "notes_on_the_results": {"notes": ["DFT reaches this structure both by itself and after a learned potential has taken the relaxation's first steps. No distortion of lower symmetry was looked for, except any that an order of spins or orbitals brings, so the crystal may be unstable against one.", "The crystal's relaxation began in space group P-1 with 6 atoms in the primitive cell, and ended within 0.03 Å of the higher symmetry of space group C2/m.", "Through its 6 Se, Pd shares edges with 2 Pd and 4 Te. Through its 6 Se, Te shares edges with 4 Pd and 2 Te.", "The strongest bonds, judged by their lengths, form layers, and the shortest contact between those is Se–Se at 3.56 Å.", "No lower state came from starting with parallel or opposed spins.", "It has no gap, as the valence and conduction bands overlap, by at least 0.25 eV.", "With spin–orbit coupling it has no gap, as the valence and conduction bands overlap by at least 0.24 eV. Without it there is none, as they overlap by at least 0.25 eV. The two overlaps come from different k-points, so a change in them needn't all be the coupling's."]}, "run_times": {"relaxation_and_ground_state": ["The learned potential PET-MAD, first guess at the structure, which DFT may not use (6 atoms): 17 s on 4 vCPUs (AMD EPYC).", "r²SCAN+rVV10 single point, 2 runs (6 atoms, spin-polarised): 24 s (60 k-points) and 27 s (72 k-points) on 4 vCPUs (Intel Xeon).", "r²SCAN+rVV10 single point, 11 runs (light settings): from 4 s (6 atoms, 288 k-points) to 14 s (12 atoms, 144 k-points, spin-polarised) on 16 vCPUs (AMD EPYC), summing to 90 s.", "r²SCAN+rVV10 relaxation, 5 runs (6 atoms): from 6 s (60 k-points, 6 steps) to 22 s (288 k-points, 8 steps) on 16 vCPUs (AMD EPYC), summing to 67 s.", "r²SCAN+rVV10 single point with band energies, 3 runs (6 atoms, 324 k-points): from 8 s (bands at 60 k-points) to 11 s (bands at 797 k-points) on 16 vCPUs (AMD EPYC), summing to 29 s.", "r²SCAN+rVV10 single point with density of states (6 atoms, 128 k-points, 1,024-point k-mesh for the density of states): 11 s on 16 vCPUs (AMD EPYC).", "r²SCAN+rVV10+SOC single point with density of states (6 atoms, 128 k-points, 1,024-point k-mesh for the density of states): 31 s on 16 vCPUs (AMD EPYC).", "r²SCAN+rVV10+SOC single point with band energies (6 atoms, 128 k-points, bands at 14 k-points): 10 s on 16 vCPUs (AMD EPYC).", "Together these used 68 vCPU-minutes."]}}